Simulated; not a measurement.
{"material": "ZrRh₃ on SiGe(110)", "family": "metallic compounds on silicon and germanium", "design": {"semiconductor": "SiGe", "face": "(110)", "contact": "ZrRh3"}, "name": "ZrRh₃ on SiGe(110)", "semiconductor": "SiGe", "semiconductor_face": "(110)", "contact": "ZrRh3", "contact_structure": "relaxed from COD 1539035", "contact_space_group": "Pm-3m", "spin": "none, so any magnetic order is left out", "terminating_element": null, "segregated_element": null, "method": "Periodic cells of alternating semiconductor and contact, each with two interfaces and its own orientation of the contact, which takes the strain. The learned potential PET-MAD chose each cell's endings and arrangement. Our DFT code then relaxed all but the semiconductor's middle in r²SCAN (PAW, 480 eV). A barrier joins r²SCAN's Fermi level to the bulk's HSE06 band edges through the electrostatic potential in that middle, with spin–orbit coupling in the valence edge. It and the interface energy are means of the cell's two interfaces. The interface energy is against the bulk semiconductor and the strained contact, whose strain energy is the learned potential's, at the chemical potentials given, which are in the middle of any range that is left free, and against the pure element for any added atoms. That with no reservoir has each cell at the potentials that favour it least, of those that the two crystals allow. A relaxation has settled once its forces are under 0.12 eV/Å and the next step promises under 0.03 eV, or once they are under 0.35 eV/Å and two steps have gained under 0.03 eV.", "check_against_measurements": {"summary": "This method failed its comparison with measurements on such contacts. Against published barriers of 12 compound contacts on Si and Ge, half of them sputtered nitrides and most with one reading, it was 0.30 eV off (root mean square). The difference between two contacts was 0.36 eV off, which is worse than the 0.26 eV of predicting none, and had the right sign in only 7 of 18 pairs that differ by 0.2 eV or more. Three of the nitrides, including the worst miss, had an amorphous layer at the interface, which the calculation lacks, but it fails without them too. SiGe and interface energies are unchecked. So these values are this method's, and aren't known to be a real contact's.", "properties": {}}, "notes": ["every interface is clean and at 0 K; the search lets the outer 3 to 4 Å of each crystal mix, which for a reactive metal can take up most or all of the contact, as that may be only 11 Å thick", "the search is short and can miss the lowest arrangement, and the barriers have no image lowering or band bending", "the k-mesh is shifted to leave out the zone's centre, so states at a band's very edge aren't sampled; a negative barrier means that the Fermi level lies in the band, and its size is rough", "VASP supplied the band edges' small steps from the k-mesh to the true extrema, and the spin–orbit shift", "SiGe is an ordered crystal, which stands for the alloy with equal parts"], "caution": "Some of these results are doubtful; see the notes after them.", "electron_barrier_eV": 0.81, "hole_barrier_eV": 0.23, "hse06_band_gap_eV": 1.03, "interface_energy_J_per_m2": -0.72, "interface_energy_with_no_reservoir_J_per_m2": -0.25, "values_are": "means over the cells", "cells_without_a_result": 0, "barrier_standard_error_eV": 0.1, "barrier_standard_error_is": "from the 0.14 eV by which such a contact's cells usually scatter", "chemical_potentials_against_the_elements_eV": {"Si": 0.01, "Ge": 0.01, "Zr": -1.5, "Rh": -0.49}, "cells": [{"contact_face": "(110)", "contact_strains_percent": [-0.2, -0.2], "area_angstrom2": 43.5, "formula": "Ge27Rh30Si29Zr8", "electron_barrier_eV": 0.87, "hole_barrier_eV": 0.16, "interface_energy_J_per_m2": -0.76, "rough_electron_barriers_at_the_semiconductors_upper_and_lower_faces_from_the_field_in_its_middle_eV": [0.97, 0.78], "k_mesh": [4, 4, 1], "largest_force_eV_per_angstrom": 0.034, "relaxation_settled": true, "thickest_mixed_layer_angstrom": 2.2, "contact_atoms": 38, "contact_atoms_over_3.6_angstrom_from_the_semiconductors": 17, "structure_from_the_learned_potential": {"lattice_angstrom": [[3.921, 5.545, 0.0], [-3.921, 5.545, 0.0], [-0.539, 4.437, 39.165]], "species": ["Rh", "Rh", "Rh", "Rh", "Zr", "Zr", "Rh", "Rh", "Si", "Si", "Ge", "Si", "Rh", "Ge", "Rh", "Rh", "Si", "Ge", "Si", "Ge", "Ge", "Ge", "Si", "Si", "Si", "Si", "Ge", "Ge", "Si", "Si", "Ge", "Ge", "Si", "Si", "Ge", "Ge", "Si", "Si", "Ge", "Ge", "Si", "Si", "Ge", "Ge", "Si", "Si", "Ge", "Ge", "Si", "Si", "Ge", "Ge", "Si", "Si", "Ge", "Ge", "Si", "Ge", "Si", "Ge", "Ge", "Ge", "Si", "Rh", "Rh", "Ge", "Si", "Rh", "Si", "Si", "Rh", "Rh", "Rh", "Rh", "Zr", "Rh", "Rh", "Zr", "Rh", "Rh", "Rh", "Rh", "Zr", "Zr", "Rh", "Rh", "Rh", "Rh", "Rh", "Rh", "Zr", "Zr", "Rh", "Rh"], "cartesian_positions_angstrom": [[-1.387, 3.039, -17.559], [2.557, 5.837, -17.529], [-1.353, 5.87, -17.513], [-1.333, 8.637, -17.484], [0.623, 1.669, -16.33], [0.59, 7.202, -16.174], [0.548, 4.508, -15.994], [0.607, 10.09, -15.876], [-1.29, 3.285, -15.233], [-1.332, 5.633, -14.944], [-1.433, 9.128, -14.937], [0.144, 0.337, -13.787], [0.343, 2.732, -13.444], [0.03, 7.238, -13.314], [1.738, 5.365, -13.329], [-2.266, 3.996, -13.23], [2.383, 7.415, -12.255], [-0.269, 4.678, -12.009], [-1.809, 8.036, -11.927], [-0.322, 9.915, -11.732], [1.994, 6.958, -9.869], [-1.956, 6.923, -9.788], [0.011, 5.57, -9.794], [-0.008, 11.115, -9.707], [1.967, 8.33, -7.896], [-1.962, 8.318, -7.847], [0.009, 4.162, -7.852], [0.003, 9.687, -7.807], [-3.92, 5.548, -5.87], [0.006, 5.55, -5.885], [-1.958, 6.931, -5.883], [1.968, 6.943, -5.909], [-1.96, 8.317, -3.921], [-1.96, 2.772, -3.921], [0.0, 9.703, -3.921], [0.0, 4.158, -3.921], [0.0, 0.0, -1.96], [0.0, 5.545, -1.96], [-1.96, 6.931, -1.96], [1.96, 6.931, -1.96], [-1.96, 8.317, 0.0], [-1.96, 2.772, 0.0], [0.0, 9.703, 0.0], [0.0, 4.158, 0.0], [-3.921, 5.545, 1.96], [0.0, 5.545, 1.96], [-1.96, 6.931, 1.96], [1.96, 6.931, 1.96], [1.96, 2.772, 3.921], [-1.96, 2.772, 3.921], [0.0, 9.703, 3.921], [0.0, 4.158, 3.921], [-3.955, 5.589, 5.856], [0.025, 5.482, 5.949], [-1.935, 6.868, 5.846], [1.925, 6.959, 5.89], [-2.002, 2.892, 7.793], [-0.087, 9.755, 7.784], [-1.902, 8.207, 7.802], [0.079, 4.131, 7.995], [1.597, 7.239, 9.84], [-1.467, 6.862, 9.84], [3.26, 5.076, 10.002], [0.427, 5.108, 10.326], [0.116, 1.709, 10.726], [-1.312, 3.651, 11.337], [1.721, 3.411, 11.312], [0.134, 8.852, 11.545], [0.109, 6.454, 12.409], [0.092, 0.23, 12.456], [-1.98, 7.464, 13.109], [1.907, 4.84, 13.11], [2.161, 7.52, 13.152], [-1.867, 4.797, 13.32], [0.052, 8.907, 14.609], [0.058, 6.146, 14.702], [0.049, 0.614, 14.731], [0.088, 3.367, 14.731], [2.027, 4.763, 16.053], [-1.898, 4.758, 16.093], [-1.891, 7.527, 16.053], [2.017, 7.539, 16.055], [0.057, 0.602, 17.489], [0.067, 6.153, 17.474], [0.062, 3.374, 17.453], [0.062, 8.918, 17.427], [-1.901, 7.541, 18.834], [2.026, 7.536, 18.851], [-1.901, 4.758, 18.859], [2.025, 4.747, 18.847], [0.072, 8.918, 20.236], [0.05, 3.377, 20.246], [0.055, 0.595, 20.264], [0.072, 6.148, 20.216]]}, "structure_relaxed_in_r2scan": {"lattice_angstrom": [[3.921, 5.545, 0.0], [-3.921, 5.545, 0.0], [-0.611, 4.405, 39.145]], "species": ["Rh", "Rh", "Rh", "Rh", "Zr", "Zr", "Rh", "Rh", "Si", "Si", "Ge", "Si", "Rh", "Ge", "Rh", "Rh", "Si", "Ge", "Si", "Ge", "Ge", "Ge", "Si", "Si", "Si", "Si", "Ge", "Ge", "Si", "Si", "Ge", "Ge", "Si", "Si", "Ge", "Ge", "Si", "Si", "Ge", "Ge", "Si", "Si", "Ge", "Ge", "Si", "Si", "Ge", "Ge", "Si", "Si", "Ge", "Ge", "Si", "Si", "Ge", "Ge", "Si", "Ge", "Si", "Ge", "Ge", "Ge", "Si", "Rh", "Rh", "Ge", "Si", "Rh", "Si", "Si", "Rh", "Rh", "Rh", "Rh", "Zr", "Rh", "Rh", "Zr", "Rh", "Rh", "Rh", "Rh", "Zr", "Zr", "Rh", "Rh", "Rh", "Rh", "Rh", "Rh", "Zr", "Zr", "Rh", "Rh"], "cartesian_positions_angstrom": [[-1.301, 3.048, -17.547], [2.618, 5.845, -17.478], [-1.259, 5.873, -17.478], [-1.254, 8.654, -17.466], [0.72, 1.668, -16.305], [0.643, 7.182, -16.148], [0.6, 4.483, -15.968], [0.717, 10.086, -15.911], [-1.234, 3.238, -15.232], [-1.267, 5.598, -14.895], [-1.319, 9.238, -14.975], [0.095, 0.299, -13.814], [0.303, 2.678, -13.415], [-0.032, 7.126, -13.269], [1.732, 5.278, -13.276], [-2.299, 3.962, -13.269], [2.358, 7.375, -12.254], [-0.337, 4.643, -11.993], [-1.816, 8.069, -11.912], [-0.289, 9.921, -11.703], [1.936, 6.947, -9.866], [-1.997, 6.968, -9.754], [-0.059, 5.561, -9.771], [-0.037, 11.137, -9.676], [1.933, 8.323, -7.883], [-1.986, 8.345, -7.82], [-0.034, 4.16, -7.834], [-0.016, 9.701, -7.793], [-3.934, 5.551, -5.862], [-0.019, 5.55, -5.881], [-1.977, 6.942, -5.878], [1.946, 6.941, -5.906], [-1.96, 8.317, -3.921], [-1.96, 2.772, -3.921], [0.0, 9.703, -3.921], [0.0, 4.158, -3.921], [0.0, 0.0, -1.96], [0.0, 5.545, -1.96], [-1.96, 6.931, -1.96], [1.96, 6.931, -1.96], [-1.96, 8.317, 0.0], [-1.96, 2.772, 0.0], [0.0, 9.703, 0.0], [0.0, 4.158, 0.0], [-3.921, 5.545, 1.96], [0.0, 5.545, 1.96], [-1.96, 6.931, 1.96], [1.96, 6.931, 1.96], [1.96, 2.772, 3.921], [-1.96, 2.772, 3.921], [0.0, 9.703, 3.921], [0.0, 4.158, 3.921], [-3.949, 5.597, 5.836], [0.024, 5.493, 5.938], [-1.936, 6.876, 5.83], [1.927, 6.96, 5.874], [-2.0, 2.891, 7.779], [-0.078, 9.774, 7.769], [-1.901, 8.235, 7.776], [0.073, 4.133, 7.98], [1.607, 7.24, 9.831], [-1.496, 6.848, 9.786], [3.216, 5.089, 9.97], [0.425, 5.115, 10.287], [0.112, 1.705, 10.762], [-1.325, 3.666, 11.297], [1.716, 3.416, 11.288], [0.128, 8.888, 11.548], [0.126, 6.451, 12.429], [0.1, 0.21, 12.458], [-1.966, 7.442, 13.078], [1.935, 4.795, 13.126], [2.166, 7.498, 13.125], [-1.858, 4.756, 13.306], [0.064, 8.894, 14.642], [0.076, 6.093, 14.692], [0.061, 0.606, 14.721], [0.102, 3.344, 14.737], [2.031, 4.759, 16.057], [-1.875, 4.741, 16.096], [-1.879, 7.493, 16.035], [2.021, 7.506, 16.028], [0.068, 0.587, 17.491], [0.078, 6.128, 17.482], [0.074, 3.357, 17.439], [0.071, 8.897, 17.429], [-1.89, 7.524, 18.813], [2.03, 7.502, 18.84], [-1.897, 4.746, 18.835], [2.038, 4.739, 18.826], [0.076, 8.894, 20.208], [0.062, 3.353, 20.22], [0.071, 0.576, 20.261], [0.082, 6.112, 20.207]]}}, {"contact_face": "(110)", "contact_strains_percent": [-0.2, -0.2], "area_angstrom2": 65.2, "formula": "Ge38Rh42Si41Zr12", "electron_barrier_eV": 0.74, "hole_barrier_eV": 0.29, "interface_energy_J_per_m2": -0.67, "rough_electron_barriers_at_the_semiconductors_upper_and_lower_faces_from_the_field_in_its_middle_eV": [0.59, 0.89], "depth_of_the_deepest_atom_whose_bonding_differs_from_the_bulks_angstrom": 5.8, "k_mesh": [4, 4, 1], "largest_force_eV_per_angstrom": 0.072, "relaxation_settled": true, "thickest_mixed_layer_angstrom": 4.6, "contact_atoms": 54, "contact_atoms_over_3.6_angstrom_from_the_semiconductors": 18, "structure_from_the_learned_potential": {"lattice_angstrom": [[3.921, 5.545, 0.0], [-7.841, 5.545, 0.0], [0.148, -2.043, 36.685]], "species": ["Rh", "Rh", "Rh", "Rh", "Rh", "Rh", "Zr", "Zr", "Zr", "Rh", "Rh", "Rh", "Si", "Si", "Si", "Ge", "Rh", "Ge", "Si", "Rh", "Rh", "Rh", "Si", "Si", "Si", "Si", "Rh", "Rh", "Ge", "Si", "Ge", "Ge", "Rh", "Ge", "Ge", "Ge", "Si", "Ge", "Si", "Si", "Ge", "Ge", "Si", "Si", "Si", "Ge", "Ge", "Ge", "Si", "Si", "Si", "Ge", "Ge", "Ge", "Si", "Si", "Si", "Ge", "Ge", "Ge", "Si", "Si", "Si", "Ge", "Ge", "Ge", "Si", "Si", "Si", "Ge", "Ge", "Ge", "Si", "Si", "Si", "Ge", "Ge", "Ge", "Si", "Si", "Si", "Ge", "Ge", "Ge", "Ge", "Ge", "Si", "Si", "Ge", "Si", "Rh", "Ge", "Ge", "Ge", "Si", "Rh", "Si", "Rh", "Rh", "Rh", "Si", "Si", "Si", "Rh", "Rh", "Rh", "Zr", "Zr", "Zr", "Rh", "Rh", "Rh", "Rh", "Rh", "Rh", "Zr", "Zr", "Zr", "Rh", "Rh", "Rh", "Rh", "Rh", "Rh", "Rh", "Rh", "Rh", "Zr", "Zr", "Zr", "Rh", "Rh", "Rh"], "cartesian_positions_angstrom": [[-1.102, 7.879, -17.117], [-6.36, 5.999, -17.04], [-3.719, 6.997, -17.037], [0.196, 4.122, -17.028], [-5.003, 10.561, -16.992], [-2.414, 3.229, -16.965], [-3.019, 9.196, -15.727], [-1.769, 5.637, -15.791], [-0.524, 1.781, -15.762], [-4.332, 4.756, -15.527], [-5.662, 8.314, -15.359], [0.896, 6.354, -15.438], [-0.515, 8.09, -14.855], [-6.087, 6.038, -14.686], [-3.89, 6.865, -14.442], [2.589, 4.966, -14.178], [-2.324, 3.315, -14.083], [0.167, 4.156, -14.48], [-5.926, 7.874, -12.974], [-2.064, 7.522, -13.19], [-7.383, 5.935, -12.793], [-4.692, 4.413, -12.571], [-2.394, 5.283, -12.593], [-0.918, 2.236, -12.602], [0.162, 7.792, -12.477], [-3.052, 9.204, -11.853], [2.398, 4.183, -11.551], [-4.236, 7.078, -11.433], [1.202, 6.353, -10.88], [-6.113, 7.859, -10.106], [-5.012, 5.022, -10.224], [-0.314, 4.18, -11.208], [-0.626, 1.796, -10.29], [-3.616, 10.745, -9.778], [-2.687, 6.891, -9.564], [-0.572, 5.773, -9.352], [-1.771, 2.624, -8.224], [-3.876, 4.038, -8.102], [-5.887, 8.438, -7.836], [-2.013, 8.288, -7.739], [-3.902, 9.699, -7.612], [-0.053, 4.191, -7.605], [-3.924, 5.446, -6.012], [-7.861, 5.641, -5.807], [0.016, 5.624, -5.766], [-1.992, 6.88, -5.825], [-5.852, 6.933, -5.928], [1.953, 7.025, -5.995], [-1.96, 8.317, -3.921], [-5.881, 8.317, -3.921], [-1.96, 2.772, -3.921], [-3.921, 4.158, -3.921], [-3.921, 9.703, -3.921], [0.0, 4.158, -3.921], [-3.921, 5.545, -1.96], [0.0, 0.0, -1.96], [0.0, 5.545, -1.96], [-1.96, 6.931, -1.96], [-5.881, 6.931, -1.96], [1.96, 6.931, -1.96], [-1.96, 8.317, 0.0], [-5.881, 8.317, 0.0], [-1.96, 2.772, 0.0], [-3.921, 4.158, 0.0], [-3.921, 9.703, 0.0], [0.0, 4.158, 0.0], [-3.921, 5.545, 1.96], [-7.841, 5.545, 1.96], [0.0, 5.545, 1.96], [-1.96, 6.931, 1.96], [-5.881, 6.931, 1.96], [1.96, 6.931, 1.96], [-1.96, 8.317, 3.921], [1.96, 2.772, 3.921], [-1.96, 2.772, 3.921], [-3.921, 4.158, 3.921], [-3.921, 9.703, 3.921], [0.0, 4.158, 3.921], [-3.912, 5.596, 5.825], [-7.878, 5.564, 5.853], [-0.024, 5.506, 5.985], [-1.954, 6.949, 5.912], [-5.89, 6.878, 5.787], [1.91, 6.912, 5.885], [-3.94, 9.672, 7.746], [0.033, 3.936, 7.893], [-1.782, 8.642, 7.984], [-2.041, 2.748, 7.84], [-3.611, 4.561, 7.934], [-5.787, 8.141, 7.769], [-1.352, 6.355, 8.353], [0.479, 7.608, 9.73], [-5.598, 6.692, 9.704], [3.772, 5.314, 9.969], [0.618, 4.052, 10.21], [-4.859, 4.272, 10.129], [-2.136, 7.532, 10.208], [-4.996, 8.719, 11.036], [0.236, 1.929, 11.098], [-0.652, 5.803, 11.167], [-3.017, 5.011, 11.512], [-2.75, 9.394, 11.723], [1.951, 6.869, 11.755], [-2.893, 7.17, 12.445], [-1.58, 3.512, 12.572], [3.554, 5.34, 12.68], [-5.528, 6.302, 12.637], [-0.318, 8.211, 12.713], [1.036, 4.321, 12.886], [-0.955, 5.852, 14.004], [-3.566, 4.916, 14.014], [-4.817, 8.522, 14.038], [0.356, 2.051, 14.062], [-2.229, 9.532, 14.068], [1.608, 6.758, 14.12], [3.614, 5.339, 15.483], [-1.603, 3.519, 15.432], [-2.896, 7.194, 15.446], [-5.514, 6.265, 15.432], [1.012, 4.416, 15.498], [-0.298, 8.144, 15.454], [-4.865, 8.564, 16.854], [1.659, 6.736, 16.891], [-3.563, 4.902, 16.844], [-2.255, 9.516, 16.86], [0.355, 2.101, 16.847], [-0.944, 5.819, 16.812], [1.03, 4.403, 18.268], [-0.282, 8.145, 18.221], [-5.534, 6.281, 18.22], [3.616, 5.338, 18.267], [-1.593, 3.502, 18.236], [-2.895, 7.212, 18.242]]}, "structure_relaxed_in_r2scan": {"lattice_angstrom": [[3.921, 5.545, 0.0], [-7.841, 5.545, 0.0], [0.091, -2.167, 36.711]], "species": ["Rh", "Rh", "Rh", "Rh", "Rh", "Rh", "Zr", "Zr", "Zr", "Rh", "Rh", "Rh", "Si", "Si", "Si", "Ge", "Rh", "Ge", "Si", "Rh", "Rh", "Rh", "Si", "Si", "Si", "Si", "Rh", "Rh", "Ge", "Si", "Ge", "Ge", "Rh", "Ge", "Ge", "Ge", "Si", "Ge", "Si", "Si", "Ge", "Ge", "Si", "Si", "Si", "Ge", "Ge", "Ge", "Si", "Si", "Si", "Ge", "Ge", "Ge", "Si", "Si", "Si", "Ge", "Ge", "Ge", "Si", "Si", "Si", "Ge", "Ge", "Ge", "Si", "Si", "Si", "Ge", "Ge", "Ge", "Si", "Si", "Si", "Ge", "Ge", "Ge", "Si", "Si", "Si", "Ge", "Ge", "Ge", "Ge", "Ge", "Si", "Si", "Ge", "Si", "Rh", "Ge", "Ge", "Ge", "Si", "Rh", "Si", "Rh", "Rh", "Rh", "Si", "Si", "Si", "Rh", "Rh", "Rh", "Zr", "Zr", "Zr", "Rh", "Rh", "Rh", "Rh", "Rh", "Rh", "Zr", "Zr", "Zr", "Rh", "Rh", "Rh", "Rh", "Rh", "Rh", "Rh", "Rh", "Rh", "Zr", "Zr", "Zr", "Rh", "Rh", "Rh"], "cartesian_positions_angstrom": [[-1.039, 8.017, -17.106], [-6.292, 6.122, -17.031], [-3.679, 7.112, -17.062], [0.25, 4.245, -17.045], [-4.966, 10.679, -17.002], [-2.363, 3.342, -16.972], [-2.975, 9.358, -15.747], [-1.711, 5.73, -15.83], [-0.466, 1.906, -15.777], [-4.272, 4.866, -15.486], [-5.665, 8.424, -15.336], [0.937, 6.494, -15.512], [-0.501, 8.176, -14.835], [-6.039, 6.148, -14.644], [-3.85, 7.077, -14.64], [2.638, 5.099, -14.332], [-2.265, 3.407, -14.065], [0.209, 4.291, -14.508], [-6.055, 8.036, -12.896], [-2.087, 7.579, -13.194], [-7.435, 5.954, -12.836], [-4.88, 4.471, -12.57], [-2.82, 5.45, -12.973], [-0.865, 2.331, -12.593], [0.172, 7.942, -12.474], [-3.184, 9.244, -11.997], [2.455, 4.297, -11.314], [-4.329, 7.149, -11.434], [1.086, 6.45, -10.826], [-6.109, 7.758, -9.997], [-4.926, 5.012, -10.202], [0.037, 3.859, -10.994], [-0.678, 1.602, -10.251], [-3.474, 10.714, -9.666], [-2.736, 6.862, -9.631], [-0.698, 5.616, -9.469], [-1.768, 2.529, -8.197], [-3.864, 3.956, -8.064], [-5.888, 8.412, -7.783], [-2.017, 8.225, -7.738], [-3.891, 9.652, -7.553], [-0.08, 4.143, -7.619], [-3.931, 5.416, -5.994], [-7.86, 5.626, -5.785], [0.005, 5.596, -5.782], [-2.002, 6.844, -5.812], [-5.853, 6.911, -5.897], [1.943, 6.993, -5.973], [-1.96, 8.317, -3.921], [-5.881, 8.317, -3.921], [-1.96, 2.772, -3.921], [-3.921, 4.158, -3.921], [-3.921, 9.703, -3.921], [0.0, 4.158, -3.921], [-3.921, 5.545, -1.96], [0.0, 0.0, -1.96], [0.0, 5.545, -1.96], [-1.96, 6.931, -1.96], [-5.881, 6.931, -1.96], [1.96, 6.931, -1.96], [-1.96, 8.317, 0.0], [-5.881, 8.317, 0.0], [-1.96, 2.772, 0.0], [-3.921, 4.158, 0.0], [-3.921, 9.703, 0.0], [0.0, 4.158, 0.0], [-3.921, 5.545, 1.96], [-7.841, 5.545, 1.96], [0.0, 5.545, 1.96], [-1.96, 6.931, 1.96], [-5.881, 6.931, 1.96], [1.96, 6.931, 1.96], [-1.96, 8.317, 3.921], [1.96, 2.772, 3.921], [-1.96, 2.772, 3.921], [-3.921, 4.158, 3.921], [-3.921, 9.703, 3.921], [0.0, 4.158, 3.921], [-3.916, 5.611, 5.817], [-7.867, 5.554, 5.852], [-0.008, 5.509, 5.962], [-1.952, 6.957, 5.913], [-5.896, 6.888, 5.776], [1.928, 6.909, 5.879], [-3.89, 9.656, 7.746], [0.051, 3.933, 7.884], [-1.764, 8.571, 7.953], [-2.071, 2.788, 7.81], [-3.669, 4.565, 7.929], [-5.757, 8.135, 7.758], [-1.312, 6.32, 8.381], [0.51, 7.562, 9.752], [-5.625, 6.726, 9.729], [3.733, 5.338, 9.988], [0.59, 4.065, 10.222], [-4.855, 4.281, 10.122], [-2.072, 7.564, 10.222], [-5.028, 8.771, 11.086], [0.259, 1.966, 11.132], [-0.747, 5.764, 11.165], [-3.051, 4.998, 11.554], [-2.752, 9.397, 11.736], [2.005, 6.893, 11.776], [-2.923, 7.18, 12.436], [-1.58, 3.511, 12.602], [3.566, 5.349, 12.702], [-5.53, 6.296, 12.652], [-0.318, 8.178, 12.714], [1.027, 4.339, 12.896], [-0.974, 5.854, 13.991], [-3.565, 4.906, 14.003], [-4.83, 8.528, 14.031], [0.356, 2.05, 14.045], [-2.246, 9.512, 14.067], [1.612, 6.762, 14.12], [3.617, 5.335, 15.518], [-1.601, 3.517, 15.448], [-2.908, 7.195, 15.473], [-5.52, 6.252, 15.437], [1.012, 4.425, 15.512], [-0.303, 8.149, 15.439], [-4.871, 8.567, 16.851], [1.656, 6.74, 16.902], [-3.559, 4.899, 16.83], [-2.253, 9.5, 16.878], [0.345, 2.108, 16.849], [-0.956, 5.825, 16.814], [1.024, 4.407, 18.254], [-0.281, 8.142, 18.217], [-5.543, 6.276, 18.195], [3.619, 5.331, 18.286], [-1.606, 3.513, 18.25], [-2.903, 7.206, 18.267]]}}], "notes_on_the_results": {"notes": ["at hole barriers under 0.13 eV the Fermi level is inside r²SCAN's own valence band, whose holes may hold the barrier up", "in all of its cells the two crystals have mixed, so the interface isn't abrupt: the barrier there is that of the mixed layer found, and not of the contact's own crystal and face, and the interface energy includes the heat of that reaction, as far as this thin cell and short search let it go", "the search could add or remove atoms at the chemical potentials given, as if from a reservoir, and the interface energy includes what that gained; had the two crystals been their only source, with pure elements left over, the same cells would give −0.25 J/m², or less if those elements reacted in turn"]}, "run_times": ["structure search with the learned potential PET-MAD, 3 runs (94 to 133 atoms): 678 to 971 s each on 16 vCPUs (AMD EPYC).", "r²SCAN relaxation in our DFT code, 2 runs (94 to 133 atoms): 76 to 186 s each on 16 vCPUs (Intel Xeon).", "r²SCAN single point in our DFT code (94 atoms): 334 s on 16 vCPUs (Intel Xeon).", "r²SCAN single point in our DFT code (133 atoms): 531 s on 16 vCPUs (Intel Xeon)."]}